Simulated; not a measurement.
{"formula": "Cr3Se8", "space_group": "R-3", "property": "plasma frequency and Fermi velocity", "method": {"name": "r²SCAN", "program": "The DFT code and BoltzTraP2 26.3.1", "known_error": "In our tests on 28 metals, its plasma frequencies missed the measured ones by 13% in the median and were mostly too high, most of all in the magnets Fe and FeSn, at 1.7 and 2.6 times the measured."}, "notes": ["BoltzTraP2 interpolated the bands from 452 irreducible k-points. The sums over the Fermi surface are at 300 K, without spin–orbit coupling. The plasma frequency is Drude's, unscreened. All electrons are taken to have one mean free path λ, which isn't calculated. Correlations that make electrons heavier are left out.", "These are the figures of the magnetic order that is given, and can change much with that order.", "The remaining notes are on the crystal's structure and ground state.", "r²SCAN can give a metal moments that are too large, or that the real one lacks, and can choose the wrong order."], "caution": "Some of these results are doubtful; see the notes after them.", "structure": {"cell": {"a": 8.568, "c": 10.858}, "sites": [["Cr", "9d", 0.5, 0, 0.5], ["Se", "6c", 0, 0, 0.128], ["Se", "18f", 0.0142, 0.2605, 0.3683]], "relaxed_in": "r²SCAN", "starting_structure": "a calculated one from the Alexandria database"}, "values": {"plasma_frequency_eV": 0.3, "rms_fermi_velocity_1e5_m_per_s": 1.7, "resistivity_times_mean_free_path_1e-16_ohm_m2": null, "lowest_plasma_frequency_eV": 0.27, "highest_plasma_frequency_eV": 0.31, "resistivity_times_mean_free_path_along_best_axis_1e-16_ohm_m2": null, "resistivity_times_mean_free_path_along_worst_axis_1e-16_ohm_m2": null, "spin_polarisation_of_current_percent": 31}, "ground_state": {"method": "r²SCAN", "program": "dft", "energy_above_hull_meV_per_atom": 31, "magnetic_order": "ferromagnetic"}, "notes_on_the_results": {"notes": ["The plasma frequency is 0.31 eV in the ab plane and 0.27 along c, with a root mean square of 0.30.", "The resistivity times λ is 1000 × 10⁻¹⁶ Ω m² in the ab plane and 1100 along c, with a harmonic mean of 1000. A product of over 999 isn't given as a value, since it is only rough, and the k-mesh's noise can make it far too low.", "The mean plasma frequency is 0.24 eV for the majority spin and 0.17 eV for the minority spin, which add in squares. In these sums the two spins have 0.01 and 0.01 states per eV and atom, with root-mean-square velocities of 2.14 and 1.31 × 10⁵ m/s. With one relaxation time, the current's spin polarisation is 31%, in favour of the majority spin.", "In this method it has few carriers, whose number rests on a slight overlap of the bands, so these figures are only rough.", "The remaining notes are on the crystal's structure and ground state.", "The ground state's bands, in r²SCAN, touch or overlap only slightly, and that functional can close a real gap."]}, "run_times": {"this_property": ["r²SCAN single point with band energies, 5 runs (11 atoms, 432 k-points, spin-polarised): from 23 s (bands at 78 k-points) to 48 s (bands at 452 k-points) on 16 vCPUs (AMD EPYC), summing to 3.1 min.", "BoltzTraP2, band interpolation and Boltzmann transport, 3 runs (11 atoms, 3 bands): from 2 s (78 irreducible k-points) to 2 s (452 irreducible k-points) on 4 vCPUs (Intel Xeon), summing to 6 s.", "Together these used 51 vCPU-minutes."]}}